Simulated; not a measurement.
{"formula": "Mn4P6ON12", "space_group": "I-43m", "property": "refractive index and optical absorption", "method": {"name": "r²SCAN by independent particles, moved to HSE06's gap, without excitons, local fields, phonons or spin–orbit coupling", "program": "dft", "known_error": "We have no test on magnets, and in our tests on 54 other crystals with direct gaps over 1.2 eV, it missed the refractive index measured below the gap by 3% on average."}, "notes": ["In a magnet one shift for all transitions is crude, and those within an ion's own shell, which colour many such crystals, are missing. Its magnetic order, with its orbitals, has less symmetry than the given structure, and so adds to any difference between polarisations. Domains, or warmth, would average that part out.", "The onsets share the error of HSE06's gap. We have no test on such salts of divalent manganese, and in our tests on ten ionic halides without moments, to which it gave 4 to 6 eV, HSE06 was 1.1 to 2.6 eV narrower than the measured band gap.", "The remaining notes are on the crystal's structure and ground state.", "r²SCAN can choose the wrong magnetic order, or give one to a crystal that really has none."], "caution": "Some of these results are doubtful; see the notes after them.", "values": {"refractive_index_at_long_wavelengths": 1.99, "electronic_permittivity": 3.98, "refractive_index_at_589_nm": 2.03, "abbe_number": 38, "onset_of_direct_absorption_at_1_per_μm_eV": 4.65, "onset_above_band_gap_eV": 0.35, "onset_of_direct_absorption_at_10_per_μm_eV": 4.98, "direct_absorption_at_589_nm_per_μm": 0, "efficiency_of_an_ideal_solar_cell_0.5_μm_thick_by_direct_absorption_percent": 0.0}, "structure": {"cell": {"a": 8.143}, "sites": [["Mn", "8c", 0.1473, 0.1473, 0.1473], ["P", "12d", 0.25, 0.5, 0], ["O", "2a", 0, 0, 0], ["N", "24g", 0.1398, 0.1398, 0.4082]], "relaxed_in": "r²SCAN", "starting_structure": "a guess, made by putting other elements into another crystal's structure, and relaxing or resizing it with learned potentials"}, "ground_state": {"method": "r²SCAN", "program": "dft", "energy_above_hull_meV_per_atom": 0, "magnetic_order": "antiferromagnetic"}, "notes_on_the_results": {"notes": ["Every transition is moved up by 1.31 eV, which makes the least direct gap 4.34 eV, as in HSE06. The band gap in HSE06 is 4.30 eV, and without phonons nothing is absorbed between the two.", "The transition across r²SCAN's least direct gap, at Γ, is forbidden or nearly so: its Kane energy 2|p|²/m is under 0.01 eV. The first transition at that point whose mean Kane energy is 1 eV or more lies 2.71 eV higher.", "Direct absorption that is under 1 per μm, but can still matter in a thick piece, begins at the least direct gap of 4.34 eV.", "The polarisations' onsets lie close together: their spread, from where one reaches 1 per μm to where all do, is 0.07 eV.", "Up to 11 eV, the mean ε₂, smoothed, has a peak of 5.4 at 9.4 eV.", "The order of its spins splits polarisations that the given structure makes alike, so the spread of the onsets is unsure, and the birefringence may owe something to that order.", "The remaining notes are on the crystal's structure and ground state.", "In its magnetic order, a distortion strains the crystal by up to 0.4% and shifts atoms by up to 0.02 Å, which is averaged out in the structure that is given.", "Without a U, the gap in r²SCAN of a compound with moments on an open d shell can be several times too narrow."]}, "run_times": {"this_property": ["HSE06 single point with band energies (23 atoms, 3×3×3 k-mesh, bands at 4 k-points, spin-polarised): 48 s on 16 vCPUs (AMD EPYC).", "r²SCAN single point with independent-particle optics, 2 runs (23 atoms, 192 k-points, spin-polarised): 58 s (1 k-point for the optics, 55 empty bands) and 10 min (82 empty bands) on 16 vCPUs (AMD EPYC).", "Together these used 3.2 vCPU-hours."]}}